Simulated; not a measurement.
{"formula": "Sc2Co4GaGe3", "space_group": "P-4m2", "property": "Bader charges", "method": {"name": "r²SCAN, with Bader's analysis of the density", "program": "our DFT code", "known_error": "In our tests on over 100 crystals, our DFT code's and VASP's mean charges of an element differed by 0.01 e in the median, and by about 0.3 e at most, in perchlorates, where our DFT code's match a calculation with all the electrons."}, "notes": ["Sites are numbered by element in the order of the structure's list, and are given only where an element's atoms differ by 0.05 e or more.", "A Bader charge is not an oxidation state: in a salt it's usually smaller, and in an alloy it also counts how the atoms share the space.", "Our own script averages the atoms' charges, and gives any maximum of the density on a bond between two like atoms of a non-metal or metalloid to those atoms.", "Electrons between the atoms, as in an electride, count as an atom's unless the density has a maximum there.", "The remaining notes are on the crystal's structure and ground state.", "r²SCAN puts the magnetic metals Cr, Fe and Co too low in energy beside many of their compounds, so one that has been made can seem unstable, most of all where that element is among its competing phases."], "caution": "The crystal's structure or ground state is in some doubt; see the notes after the results.", "values": {"mean_charges_e": {"Sc": 1.64, "Co": -0.52, "Ga": 0.06, "Ge": -0.42}, "charges_of_unlike_sites_e": {"Co1": -0.28, "Co2": -0.28, "Co3": -0.75, "Ge1": -0.33, "Ge2": -0.47}, "mean_basin_volumes_Å3": {"Sc": 11.3, "Co": 14.4, "Ga": 14.2, "Ge": 17.0}}, "structure": {"cell": {"a": 3.826, "c": 9.943}, "sites": [["Sc", "2g", 0, 0.5, 0.252], ["Co", "1a", 0, 0, 0], ["Co", "1b", 0.5, 0.5, 0], ["Co", "2g", 0, 0.5, 0.6414], ["Ga", "1c", 0.5, 0.5, 0.5], ["Ge", "1d", 0, 0, 0.5], ["Ge", "2g", 0, 0.5, 0.8696]], "relaxed_in": "r²SCAN", "starting_structure": "a calculated one from the Alexandria database"}, "ground_state": {"method": "r²SCAN", "program": "our DFT code", "energy_above_hull_meV_per_atom": 112, "magnetic_order": "antiferromagnetic"}, "notes_on_the_results": {"notes": ["The remaining notes are on the crystal's structure and ground state.", "DFT often gives a metal weak moments that the real one lacks, so this one's may not be real."]}, "run_times": {"this_property": ["Our DFT code, r²SCAN single point with Bader charges (20 atoms, 294 k-points, spin-polarised): 62 s on 16 vCPUs (AMD EPYC)."]}}